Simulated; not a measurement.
{"formula": "CaCo3(CO3)4", "space_group": "P1", "property": "infrared spectrum", "method": {"name": "r²SCAN+U (U = 2.3 eV on Co), from the harmonic vibrations at Γ and the Born charges, with those charges from Berry phases, and with the electronic permittivity in HSE06", "program": "dft", "known_error": "In our tests of r²SCAN on 200 measured infrared and Raman lines of 41 crystals, half of the frequencies were within 1.6% and nine in ten within 7%, soft ones worst, but no intensity was compared with a measurement; none of those tests was on a magnet."}, "notes": ["In our tests HSE06's electronic permittivity was 5% below the measured one in MnO, and 7 to 25% below PBEsol+U's in four oxides.", "By symmetry, the optical modes are 57A, seen in both Raman and infrared spectra.", "Only a few kinds of bond are examined in naming a mode's motion, so it may also stretch others.", "The lines are at their harmonic, transverse frequencies. Stability away from Γ wasn't calculated. Intensities are areas, averaged over directions and for a mole of the formula as it's written. A relative one has the largest as 100. Only the main shares of the kinetic energy are given.", "The remaining notes are on the crystal's structure and ground state.", "In our tests on oxides, the gap in r²SCAN with a U missed measured ones by 0.5 eV on average, and was about as often too wide as too narrow.", "r²SCAN+U can choose the wrong magnetic order, or give one to a crystal that really has none.", "With a U, an order of the d orbitals can distort a crystal far more than it really does."], "caution": "Some of these results are doubtful; see the notes after them.", "structure": {"cell": {"a": 6.097, "b": 6.099, "c": 6.099, "alpha": 102.13, "beta": 102.98, "gamma": 103.73}, "sites": [["Ca", "1a", 0, 0, 0], ["Co", "1a", 0.4586, 0.0072, 0.5389], ["Co", "1a", 0.5341, 0.4643, 0.9921], ["Co", "1a", 0.993, 0.5451, 0.4528], ["C", "1a", 0.0398, 0.5043, 0.9533], ["C", "1a", 0.4959, 0.5068, 0.4949], ["C", "1a", 0.4958, 0.9615, 0.0381], ["C", "1a", 0.9527, 0.0473, 0.4951], ["O", "1a", 0.0276, 0.6263, 0.8061], ["O", "1a", 0.0863, 0.912, 0.4891], ["O", "1a", 0.1827, 0.3816, 0.9748], ["O", "1a", 0.3616, 0.64, 0.4964], ["O", "1a", 0.3785, 0.9779, 0.1873], ["O", "1a", 0.4901, 0.0962, 0.9011], ["O", "1a", 0.4976, 0.3708, 0.6302], ["O", "1a", 0.6169, 0.8173, 0.0183], ["O", "1a", 0.6291, 0.5092, 0.3589], ["O", "1a", 0.8118, 0.0292, 0.622], ["O", "1a", 0.9027, 0.5081, 0.0864], ["O", "1a", 0.9663, 0.1936, 0.3721]], "relaxed_in": "r²SCAN+U (U = 2.3 eV on Co)", "starting_structure": "a calculated one from the Alexandria database"}, "values": {"infrared_active_lines": 57, "strongest_line_cm-1": 1412, "its_intensity_km_per_mol": 5070, "total_intensity_km_per_mol": 16321, "highest_polar_longitudinal_frequency_cm-1": 1607, "lines": [{"frequency_cm-1": 49, "symmetry": "A", "relative_intensity": 0, "raman_active": true, "kinetic_energy": "O 64%, Ca 22%", "motion": "turns CO₃ groups"}, {"frequency_cm-1": 97, "symmetry": "A", "relative_intensity": 0, "raman_active": true, "kinetic_energy": "O 43%, Ca 37%, Co 19%"}, {"frequency_cm-1": 106, "symmetry": "A", "relative_intensity": 0, "raman_active": true, "kinetic_energy": "O 39%, Co 31%, Ca 30%"}, {"frequency_cm-1": 122, "symmetry": "A", "relative_intensity": 0, "raman_active": true, "kinetic_energy": "Co 46%, O 44%"}, {"frequency_cm-1": 124, "symmetry": "A", "relative_intensity": 0, "raman_active": true, "kinetic_energy": "O 43%, Co 42%"}, {"frequency_cm-1": 133, "symmetry": "A", "relative_intensity": 0, "raman_active": true, "kinetic_energy": "Co 56%, O 35%"}, {"frequency_cm-1": 143, "symmetry": "A", "relative_intensity": 1, "raman_active": true, "kinetic_energy": "Co 48%, O 45%"}, {"frequency_cm-1": 159, "symmetry": "A", "relative_intensity": 2, "raman_active": true, "kinetic_energy": "O 79%"}, {"frequency_cm-1": 162, "symmetry": "A", "relative_intensity": 1, "raman_active": true, "kinetic_energy": "O 55%, Co 35%"}, {"frequency_cm-1": 165, "symmetry": "A", "relative_intensity": 0, "raman_active": true, "kinetic_energy": "O 55%, Co 33%"}, {"frequency_cm-1": 178, "symmetry": "A", "relative_intensity": 0, "raman_active": true, "kinetic_energy": "O 80%"}, {"frequency_cm-1": 195, "symmetry": "A", "relative_intensity": 0, "raman_active": true, "kinetic_energy": "Co 49%, O 36%"}, {"frequency_cm-1": 198, "symmetry": "A", "relative_intensity": 1, "raman_active": true, "kinetic_energy": "O 48%, Co 43%"}, {"frequency_cm-1": 202, "symmetry": "A", "relative_intensity": 0, "raman_active": true, "kinetic_energy": "O 62%, Co 32%"}, {"frequency_cm-1": 209, "symmetry": "A", "relative_intensity": 0, "raman_active": true, "kinetic_energy": "Co 46%, O 30%, Ca 17%"}, {"frequency_cm-1": 214, "symmetry": "A", "relative_intensity": 3, "raman_active": true, "kinetic_energy": "O 53%, Co 29%"}, {"frequency_cm-1": 220, "symmetry": "A", "relative_intensity": 5, "raman_active": true, "kinetic_energy": "O 58%, Co 26%"}, {"frequency_cm-1": 230, "symmetry": "A", "relative_intensity": 7, "raman_active": true, "kinetic_energy": "O 69%, Ca 15%"}, {"frequency_cm-1": 252, "symmetry": "A", "relative_intensity": 0, "raman_active": true, "kinetic_energy": "O 65%, Co 29%"}, {"frequency_cm-1": 258, "symmetry": "A", "relative_intensity": 2, "raman_active": true, "kinetic_energy": "O 83%"}, {"frequency_cm-1": 260, "symmetry": "A", "relative_intensity": 2, "raman_active": true, "kinetic_energy": "O 84%"}, {"frequency_cm-1": 285, "symmetry": "A", "relative_intensity": 2, "raman_active": true, "kinetic_energy": "O 59%, Ca 30%"}, {"frequency_cm-1": 298, "symmetry": "A", "relative_intensity": 0, "raman_active": true, "kinetic_energy": "O 68%", "motion": "stretches Co–O"}, {"frequency_cm-1": 306, "symmetry": "A", "relative_intensity": 0, "raman_active": true, "kinetic_energy": "O 69%", "motion": "stretches Co–O"}, {"frequency_cm-1": 310, "symmetry": "A", "relative_intensity": 3, "raman_active": true, "kinetic_energy": "O 71%", "motion": "stretches Co–O"}, {"frequency_cm-1": 327, "symmetry": "A", "relative_intensity": 3, "raman_active": true, "kinetic_energy": "O 72%, Co 17%", "motion": "stretches Co–O"}, {"frequency_cm-1": 334, "symmetry": "A", "relative_intensity": 5, "raman_active": true, "kinetic_energy": "O 72%, Co 18%", "motion": "stretches Co–O"}, {"frequency_cm-1": 341, "symmetry": "A", "relative_intensity": 3, "raman_active": true, "kinetic_energy": "O 81%", "motion": "turns CO₃ groups"}, {"frequency_cm-1": 343, "symmetry": "A", "relative_intensity": 6, "raman_active": true, "kinetic_energy": "O 75%", "motion": "stretches Co–O"}, {"frequency_cm-1": 346, "symmetry": "A", "relative_intensity": 2, "raman_active": true, "kinetic_energy": "O 72%, Co 15%", "motion": "stretches Co–O"}, {"frequency_cm-1": 360, "symmetry": "A", "relative_intensity": 2, "raman_active": true, "kinetic_energy": "O 68%, Co 21%", "motion": "stretches Co–O"}, {"frequency_cm-1": 362, "symmetry": "A", "relative_intensity": 1, "raman_active": true, "kinetic_energy": "O 68%, Co 20%", "motion": "stretches Co–O"}, {"frequency_cm-1": 389, "symmetry": "A", "relative_intensity": 0, "raman_active": true, "kinetic_energy": "O 88%", "motion": "turns CO₃ groups"}, {"frequency_cm-1": 690, "symmetry": "A", "relative_intensity": 0, "raman_active": true, "kinetic_energy": "O 92%", "motion": "bends CO₃ groups"}, {"frequency_cm-1": 691, "symmetry": "A", "relative_intensity": 0, "raman_active": true, "kinetic_energy": "O 92%", "motion": "bends CO₃ groups"}, {"frequency_cm-1": 707, "symmetry": "A", "relative_intensity": 0, "raman_active": true, "kinetic_energy": "O 93%", "motion": "bends CO₃ groups"}, {"frequency_cm-1": 710, "symmetry": "A", "relative_intensity": 0, "raman_active": true, "kinetic_energy": "O 91%", "motion": "bends CO₃ groups"}, {"frequency_cm-1": 711, "symmetry": "A", "relative_intensity": 0, "raman_active": true, "kinetic_energy": "O 91%", "motion": "bends CO₃ groups"}, {"frequency_cm-1": 722, "symmetry": "A", "relative_intensity": 0, "raman_active": true, "kinetic_energy": "O 92%", "motion": "bends CO₃ groups"}, {"frequency_cm-1": 738, "symmetry": "A", "relative_intensity": 0, "raman_active": true, "kinetic_energy": "O 90%", "motion": "bends CO₃ groups"}, {"frequency_cm-1": 746, "symmetry": "A", "relative_intensity": 0, "raman_active": true, "kinetic_energy": "O 91%", "motion": "bends CO₃ groups"}, {"frequency_cm-1": 838, "symmetry": "A", "relative_intensity": 5, "raman_active": true, "kinetic_energy": "C 77%, O 22%", "motion": "bends CO₃ groups"}, {"frequency_cm-1": 851, "symmetry": "A", "relative_intensity": 0, "raman_active": true, "kinetic_energy": "C 76%, O 24%", "motion": "bends CO₃ groups"}, {"frequency_cm-1": 853, "symmetry": "A", "relative_intensity": 0, "raman_active": true, "kinetic_energy": "C 75%, O 24%", "motion": "bends CO₃ groups"}, {"frequency_cm-1": 860, "symmetry": "A", "relative_intensity": 1, "raman_active": true, "kinetic_energy": "C 76%, O 24%", "motion": "bends CO₃ groups"}, {"frequency_cm-1": 1103, "symmetry": "A", "relative_intensity": 0, "raman_active": true, "kinetic_energy": "O 100%", "motion": "stretches C–O symmetrically"}, {"frequency_cm-1": 1107, "symmetry": "A", "relative_intensity": 0, "raman_active": true, "kinetic_energy": "O 100%", "motion": "stretches C–O symmetrically"}, {"frequency_cm-1": 1110, "symmetry": "A", "relative_intensity": 0, "raman_active": true, "kinetic_energy": "O 100%", "motion": "stretches C–O symmetrically"}, {"frequency_cm-1": 1120, "symmetry": "A", "relative_intensity": 0, "raman_active": true, "kinetic_energy": "O 100%", "motion": "stretches C–O symmetrically"}, {"frequency_cm-1": 1412, "symmetry": "A", "relative_intensity": 100, "raman_active": true, "kinetic_energy": "C 74%, O 26%", "motion": "stretches C–O antisymmetrically"}, {"frequency_cm-1": 1413, "symmetry": "A", "relative_intensity": 85, "raman_active": true, "kinetic_energy": "C 73%, O 27%", "motion": "stretches C–O antisymmetrically"}, {"frequency_cm-1": 1428, "symmetry": "A", "relative_intensity": 0, "raman_active": true, "kinetic_energy": "C 72%, O 27%", "motion": "stretches C–O antisymmetrically"}, {"frequency_cm-1": 1439, "symmetry": "A", "relative_intensity": 11, "raman_active": true, "kinetic_energy": "C 73%, O 27%", "motion": "stretches C–O antisymmetrically"}, {"frequency_cm-1": 1445, "symmetry": "A", "relative_intensity": 0, "raman_active": true, "kinetic_energy": "C 74%, O 26%", "motion": "stretches C–O antisymmetrically"}, {"frequency_cm-1": 1463, "symmetry": "A", "relative_intensity": 2, "raman_active": true, "kinetic_energy": "C 73%, O 27%", "motion": "stretches C–O antisymmetrically"}, {"frequency_cm-1": 1490, "symmetry": "A", "relative_intensity": 32, "raman_active": true, "kinetic_energy": "C 73%, O 27%", "motion": "stretches C–O antisymmetrically"}, {"frequency_cm-1": 1491, "symmetry": "A", "relative_intensity": 26, "raman_active": true, "kinetic_energy": "C 73%, O 27%", "motion": "stretches C–O antisymmetrically"}]}, "ground_state": {"method": "r²SCAN+U", "program": "dft", "energy_above_hull_meV_per_atom": 23, "magnetic_order": "antiferromagnetic", "kind_of_order_is_decided_in_this_method": false}, "notes_on_the_results": {"notes": ["The second strongest line, at 1413 cm⁻¹, is 85% as strong as the strongest, so a small error could make them change places.", "The Born charges, as means over directions and each element's atoms, are 2.46 for Ca, 2.42 for Co, 2.41 for C and −1.61 for O. A line's dipole needn't follow from the mean Born charges, since their principal values run from 0.26 to 3.61 for C and from −2.93 to −0.71 for O.", "The remaining notes are on the crystal's structure and ground state.", "The crystal's relaxation began in space group R32 with 20 atoms in the primitive cell, and didn't keep that symmetry.", "The magnetic order is undecided, since the lowest states are too close to rank with confidence.", "The gap depends on the order: in r²SCAN+U and on the same k-points, another state, with a net moment of 3.0 μB per formula unit, has a gap that is 0.16 eV narrower."]}, "run_times": {"this_property": ["r²SCAN+U finite-difference Γ-point phonons with their ground state (40 atoms, 24 k-points, spin-polarised): 2.4 h on 16 vCPUs (Intel Xeon).", "r²SCAN+U single point with Berry-phase polarisation, 121 runs (40 atoms, 32 k-points, spin-polarised): 21 s to 1.8 min each on 16 vCPUs, summing to 2.0 h.", "HSE06 single point (40 atoms, 9 k-points, spin-polarised): 20 min on 16 vCPUs (Intel Xeon).", "HSE06 DFPT permittivity and Born charges with their ground state (40 atoms, 9 k-points, further k-points of its own for the field's response, spin-polarised): 5.1 min on 32 vCPUs (AMD EPYC).", "Together these used 79 vCPU-hours."]}}